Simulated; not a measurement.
{"material": "amorphous SiO₂", "defect": "As in place of O", "method": "These results are calculated by density functional theory, in the hybrid HSE06 unless a key names another functional. The film is modelled by 6 periodic cells, with no surface, which were chosen from 12 for a low energy, a wide gap and few dangling bonds. First the learned potential PET-MAD-S 1.6 quenched them from the melt at about 80 K/ps, with springs to keep hot anions from pairing. r²SCAN then aged each by keeping whichever of over 100 local disturbances lowered it, and r²SCAN+rVV10 relaxed it to zero stress. Plain r²SCAN then relaxed its atoms once more. Each site is a random O atom of a cell. The film only relaxes about the defect, and isn't melted or annealed with it, so an impurity that was there during growth may be bonded otherwise. Our plane-wave PAW DFT code relaxed each charge at fixed volume and spin, first in r²SCAN (500 eV) from distorted starts and from the neighbouring charges' structures, and then in HSE06 (450 eV) from the best of those, at the k-point (¼, ¼, ¼), with Γ too for the band edges. Spin–orbit coupling and zero-point motion are left out. Charged cells have Kumagai and Oba's correction, and vertical levels that of Gake et al., both in our own code, with the film's dielectric constants from perturbation theory in r²SCAN, at Γ in one to three of its cells.", "known_error": "In our tests, mostly on vacancies, H and main-group guests in oxides and nitrides, a site's thermodynamic level in HSE06 moved by 0.05 eV in VASP at the same structures (root mean square), by 0.2 in a cell four times as large, and by 0.2 with 60% more starts, which moved a mean of six sites by 0.1. Most hardly moved, and a few by 1 eV or more. Those starts moved HSE06's vertical levels by 0.4 eV, and formation energies in both HSE06 and r²SCAN by 0.2, apart from two sites in Si₃N₄. Where we compared them, HSE06's gaps of such cells lay from about 1.5 eV under measured ones (SiO₂ and AlN) to about 1 over (Nb₂O₅), so whether a level near an edge is in a real film's gap isn't settled.", "check_against_measurements": "In HSE06, eleven vertical levels in amorphous oxides were 0.9 eV from measured absorption, photoemission and detrapping energies (root mean square), which misses our bar of 0.6, though an absorption also has the attraction that these leave out. The error in a change was 1.2 eV, against 2.1 for predicting none. HSE06's thermodynamic levels in two silicate glasses failed against redox potentials in melts: under 80% of pairs were in order, and changes were worse than predicting none. A melt compensates each charge and these cells don't, and the errors follow the defect's charge, by about 1 eV for each unit.", "warnings": ["Some of these results are doubtful; see the notes after them."], "definitions": "A level is the Fermi level at which two relaxed charges are equal in energy, whatever barrier lies between them. A vertical level keeps the atoms of its first charge, and has no attraction between electron and hole. Each method's edges are its own highest filled and lowest empty levels of the same cell with nothing added. They can be tail states, and they and the film's own traps can lie on the miscoordinated atoms that a fast quench leaves. U is the level at which a charge gains an electron less that at which it loses one. It is given only at sites where every carrier is on or beside the defect, so its mean needn't be the difference of the mean levels. A carrier counts as spread if under about half of it lies in a sphere of 15 atoms' volume. So small a cell can't hold a shallow, hydrogen-like state. A state with no unpaired electron is spin-restricted. Each method has its own state of each charge, which is the lowest that it found, except that one with a spread carrier has to be 0.7 eV lower to count, and one with a carrier trapped elsewhere 0.5 eV. Charges that weren't tried can be lower, as the film itself can trap further carriers. A bond is any contact within 0.45 Å of the covalent radii's sum that no third atom bridges at over 80°. Formation energies have the Fermi level at the method's own valence edge, and exchange atoms with black As and O₂ molecules. They leave out what the glass itself gained, where undoing the defect shows a gain. An atom's spin or share is that in its Voronoi cell.", "charges_tried": ["+1", "0", "−1"], "site": "4 of 6", "place_angstrom": [10.72, 1.42, 1.46], "bonds_of_the_O_that_was_there_in_r2scan": "Si at 1.63, Si at 1.64 Å", "the_host_cells_atoms_by_number_of_bonds_in_r2scan": {"O": {"2": 72}, "Si": {"4": 36}}, "structure_before_relaxing_made_from_the_r2scan_host": {"lattice_angstrom": [[11.41, 0.223, 0.147], [0.223, 12.046, -0.093], [0.147, -0.094, 12.041]], "positions_angstrom": {"O1": [6.45, 6.72, 9.76], "O2": [2.23, 5.91, 9.3], "O3": [4.02, 2.93, 5.45], "O4": [10.4, 8.56, 7.47], "O5": [5.74, 7.65, 3.22], "O6": [7.11, 5.96, 4.76], "O7": [0.32, 7.21, 5.34], "O8": [8.82, 6.35, 10.98], "O9": [1.37, 2.46, 5.57], "O10": [2.19, 7.84, 0.59], "O11": [10.82, 7.59, 9.81], "O12": [8.54, 3.82, 3.38], "O13": [9.56, 9.75, 0.67], "O14": [0.62, 6.13, 2.06], "O15": [2.11, 3.49, 10.1], "O16": [2.99, 0.72, 0.73], "O17": [9.32, 1.79, 11.4], "O18": [7.53, 3.39, 10.34], "O19": [2.1, 5.39, -0.1], "O20": [8.38, 8.29, 9.2], "O21": [4.98, 0.57, 4.84], "O22": [0.73, 9.84, 1.33], "O23": [10.17, 10.09, 9.67], "O24": [11.16, 5.97, 7.54], "O25": [3.62, 11.52, 2.97], "O26": [10.0, 3.88, 6.52], "O27": [7.49, 8.54, 4.92], "O28": [10.43, 8.42, 2.69], "O29": [8.2, 3.86, 0.78], "O30": [3.13, 5.92, 2.19], "O31": [2.86, -0.24, 10.22], "O32": [2.95, 11.1, 7.57], "O33": [11.42, 5.29, 10.76], "O34": [10.65, 7.32, 0.34], "O35": [8.27, 2.16, 5.46], "O36": [7.47, 8.48, 11.68], "O37": [3.11, 10.21, 0.08], "O38": [9.35, 5.94, 2.15], "O39": [6.85, 1.59, 12.06], "O40": [8.44, 2.44, 8.03], "O41": [0.8, 11.22, 8.96], "O42": [5.89, 10.27, 3.75], "O43": [2.76, 7.3, 4.4], "O44": [5.35, 11.64, 11.32], "O45": [9.19, 6.81, 5.99], "O46": [11.1, 11.71, 11.49], "O47": [2.26, 4.69, 4.49], "O48": [6.73, 4.58, 8.16], "O49": [2.59, 4.38, 7.09], "O50": [1.54, 11.88, 5.49], "O51": [7.61, 9.15, 2.22], "O52": [5.39, 0.44, 1.81], "O53": [3.8, 2.08, 2.99], "O54": [6.28, 2.6, 3.87], "O55": [11.81, 1.99, 10.95], "O56": [10.29, 11.2, 2.79], "O57": [11.46, 3.49, 8.66], "O58": [3.84, 10.42, 5.31], "O59": [6.74, 5.4, 2.25], "O60": [1.11, 9.35, 10.81], "O61": [11.14, 1.33, 4.03], "O62": [2.44, 7.03, 6.97], "O63": [1.68, 9.3, 5.96], "O64": [4.7, 5.42, 4.09], "O65": [1.8, 1.4, 8.53], "O66": [9.22, 4.8, 8.84], "O67": [4.54, 5.96, 8.07], "O68": [8.6, 1.27, 3.06], "O69": [7.46, 11.13, 0.4], "O70": [6.77, 7.05, 7.12], "O71": [10.57, 1.37, 6.57], "Si72": [7.89, 2.45, 3.93], "Si73": [8.23, 4.77, 2.11], "Si74": [3.82, 0.72, 2.11], "Si75": [6.12, 0.23, 0.39], "Si76": [1.97, 6.35, 1.17], "Si77": [8.0, 2.65, 11.69], "Si78": [2.95, 5.78, 7.85], "Si79": [3.76, 11.54, 11.54], "Si80": [0.41, 1.15, 5.37], "Si81": [2.25, 11.88, 8.77], "Si82": [7.95, 3.77, 8.85], "Si83": [1.83, 7.72, 5.65], "Si84": [2.46, 10.69, 6.08], "Si85": [10.61, 7.2, 6.61], "Si86": [1.05, 2.46, 9.49], "Si87": [10.56, 6.99, 1.92], "Si88": [4.66, 11.19, 4.19], "Si89": [10.52, 4.55, 7.9], "Si90": [2.54, 3.59, 5.66], "Si91": [7.95, 9.63, 0.71], "Si92": [9.93, 8.66, 9.0], "Si93": [10.43, 6.55, 10.97], "Si94": [10.15, 0.79, 2.86], "Si95": [11.5, 10.68, 10.33], "Si96": [10.6, 9.87, 1.92], "Si97": [6.05, 6.09, 3.54], "Si98": [10.74, 1.23, 11.89], "Si99": [1.75, 9.32, 0.18], "Si100": [3.17, 5.84, 3.8], "Si101": [6.7, 8.92, 3.54], "Si102": [7.73, 7.46, 10.43], "Si103": [1.66, 4.98, 10.49], "Si104": [4.8, 2.09, 4.31], "Si105": [9.32, 2.41, 6.65], "Si106": [7.63, 7.13, 5.74], "Si107": [6.13, 6.09, 8.27], "As108": [10.72, 1.42, 1.46]}}, "gap_in_hse06_ev": 7.47, "gap_in_r2scan_ev": 6.37, "levels": [{"charges": "+1/0", "above_valence_edge_in_hse06_ev": 2.27, "below_conduction_edge_in_hse06_ev": 5.2, "above_valence_edge_in_r2scan_ev": 1.35}, {"charges": "0/−1", "above_valence_edge_in_hse06_ev": 5.12, "below_conduction_edge_in_hse06_ev": 2.35, "above_valence_edge_in_r2scan_ev": 4.2}], "vertical_levels": [{"from_charge": "+1", "to_charge": "0", "above_valence_edge_in_hse06_ev": 4.73, "below_conduction_edge_in_hse06_ev": 2.74}, {"from_charge": "0", "to_charge": "+1", "above_valence_edge_in_hse06_ev": 1.09, "below_conduction_edge_in_hse06_ev": 6.38}, {"from_charge": "0", "to_charge": "−1", "above_valence_edge_in_hse06_ev": 6.02, "below_conduction_edge_in_hse06_ev": 1.45}, {"from_charge": "−1", "to_charge": "0", "above_valence_edge_in_hse06_ev": 4.21, "below_conduction_edge_in_hse06_ev": 3.26}], "u_by_charge_in_hse06_ev": {"0": 2.84}, "states_in_hse06": [{"charge": "+1", "unpaired_electrons": 0, "carriers": "on or beside the defect", "lowest_of_the_charges_tried_at_fermi_levels": "below 2.27 eV", "formation_energy_in_r2scan_ev": 4.3, "correction_included_in_hse06_ev": 0.56, "bonds_of_the_added_As": "O at 2.18, Si at 2.37, Si at 2.48 Å", "other_minima": [{"uncorrected_energy_over_this_in_hse06_ev": 0.1, "unpaired_electrons": 0}, {"uncorrected_energy_over_this_in_hse06_ev": 0.35, "unpaired_electrons": 2}], "unpaired_electrons_tried_in_either_method": [0, 2], "starts": {"HSE06": 3, "r²SCAN": 17}, "largest_force_ev_per_angstrom": 0.032, "relaxed_positions_of_atoms_that_moved_over_0.15_angstrom": {"O1": [6.43, 6.86, 9.69], "O2": [2.31, 5.7, 9.35], "O3": [4.02, 2.74, 5.51], "O5": [5.88, 7.43, 2.85], "O6": [7.22, 5.95, 4.6], "O7": [0.38, 7.37, 5.3], "O12": [8.66, 3.63, 3.58], "O15": [1.88, 3.31, 10.26], "O17": [9.01, 1.31, 11.3], "O18": [7.73, 3.52, 10.6], "O21": [5.09, 0.45, 4.67], "O24": [10.99, 6.13, 7.37], "O25": [3.42, 11.61, 3.02], "O26": [9.82, 3.91, 6.53], "O27": [7.18, 8.53, 4.82], "O29": [8.69, 3.34, 1.02], "O31": [2.72, -0.04, 10.29], "O32": [3.13, 11.13, 7.66], "O35": [8.17, 2.06, 5.71], "O38": [9.48, 5.75, 2.19], "O39": [6.68, 1.68, 12.21], "O40": [8.49, 2.46, 8.25], "O42": [5.52, 10.03, 3.45], "O43": [2.89, 7.21, 4.53], "O44": [5.25, 11.75, 11.29], "O45": [9.18, 7.13, 5.76], "O46": [11.38, 11.8, 11.45], "O48": [6.8, 4.6, 8.37], "O49": [2.71, 4.27, 7.1], "O50": [1.51, 11.82, 5.71], "O52": [5.26, 0.33, 1.83], "O55": [11.22, 2.02, 10.2], "O57": [11.69, 3.78, 8.33], "O59": [6.9, 5.05, 2.19], "O61": [11.09, 1.17, 4.23], "O62": [2.37, 6.89, 7.06], "O63": [1.86, 9.23, 6.15], "O64": [4.81, 5.32, 3.98], "O65": [1.81, 1.43, 8.38], "O68": [8.46, 1.07, 3.36], "O70": [6.83, 6.92, 7.03], "O71": [10.57, 1.43, 6.75], "Si72": [7.85, 2.34, 4.18], "Si73": [8.43, 4.53, 2.27], "Si77": [8.0, 2.46, 11.76], "Si80": [0.41, 1.1, 5.54], "Si82": [8.05, 3.83, 9.04], "Si84": [2.54, 10.67, 6.21], "Si85": [10.57, 7.41, 6.48], "Si86": [0.96, 2.53, 9.2], "Si88": [4.56, 11.13, 4.09], "Si89": [10.49, 4.69, 7.78], "Si94": [10.02, 0.7, 3.11], "Si97": [6.17, 5.92, 3.38], "Si98": [10.61, 1.25, 11.46], "Si101": [6.55, 8.82, 3.35], "Si105": [9.27, 2.41, 6.82], "As108": [10.63, 2.47, 1.49]}}, {"charge": "0", "unpaired_electrons": 1, "carriers": "on or beside the defect", "lowest_of_the_charges_tried_at_fermi_levels": "above 2.27 eV and below 5.12 eV", "formation_energy_in_r2scan_ev": 5.65, "bonds_of_the_added_As": "Si at 2.31, Si at 2.37 Å", "atoms_with_most_spin": [{"atom": "As108", "spin": 0.82}], "unpaired_electrons_tried_in_either_method": [1], "starts": {"HSE06": 1, "r²SCAN": 15}, "largest_force_ev_per_angstrom": 0.032, "relaxed_positions_of_atoms_that_moved_over_0.15_angstrom": {"O2": [2.34, 5.71, 9.36], "O5": [5.75, 7.58, 3.07], "O15": [1.92, 3.31, 10.25], "O17": [9.11, 1.52, 11.5], "O24": [11.0, 6.11, 7.44], "O25": [3.49, 11.61, 3.05], "O27": [7.31, 8.6, 4.88], "O31": [2.73, -0.07, 10.32], "O32": [3.16, 11.09, 7.71], "O39": [6.67, 1.64, 12.1], "O42": [5.69, 10.19, 3.58], "O45": [9.18, 7.03, 5.81], "O46": [11.28, 11.79, 11.43], "O49": [2.74, 4.29, 7.11], "O50": [1.56, 11.83, 5.78], "O55": [11.26, 2.0, 10.24], "O57": [11.73, 3.76, 8.34], "O61": [11.09, 1.12, 4.34], "O62": [2.37, 6.9, 7.07], "O63": [1.85, 9.24, 6.18], "O66": [9.34, 4.7, 8.91], "O71": [10.63, 1.46, 6.81], "Si80": [0.45, 1.1, 5.59], "Si84": [2.57, 10.67, 6.26], "Si85": [10.56, 7.37, 6.52], "Si86": [0.98, 2.5, 9.22], "Si94": [10.21, 0.72, 3.03], "Si98": [10.7, 1.31, 11.6], "As108": [11.38, 2.18, 1.57]}}, {"charge": "−1", "unpaired_electrons": 0, "lowest_of_the_charges_tried_at_fermi_levels": "above 5.12 eV", "formation_energy_in_r2scan_ev": 9.86, "correction_included_in_hse06_ev": 0.28, "bonds_of_the_added_As": "Si at 2.23, Si at 2.28 Å", "unpaired_electrons_tried_in_either_method": [0], "starts": {"HSE06": 1, "r²SCAN": 6}, "largest_force_ev_per_angstrom": 0.035, "relaxed_positions_of_atoms_that_moved_over_0.15_angstrom": {"O2": [2.32, 5.76, 9.34], "O15": [1.98, 3.36, 10.2], "O17": [9.15, 1.58, 11.44], "O24": [11.0, 6.09, 7.47], "O27": [7.33, 8.61, 4.89], "O32": [3.12, 11.08, 7.63], "O39": [6.7, 1.62, 12.09], "O42": [5.7, 10.21, 3.6], "O45": [9.16, 7.0, 5.85], "O50": [1.52, 11.85, 5.73], "O55": [11.36, 1.98, 10.33], "O57": [11.72, 3.72, 8.37], "O61": [10.98, 1.15, 4.36], "O63": [1.77, 9.25, 6.11], "O66": [9.33, 4.68, 8.94], "O71": [10.6, 1.46, 6.84], "Si80": [0.39, 1.12, 5.57], "Si85": [10.55, 7.33, 6.55], "Si86": [1.01, 2.48, 9.26], "Si98": [10.75, 1.36, 11.73], "As108": [11.42, 2.21, 1.62]}}], "notes_on_the_results": {"warnings": ["HSE06 often shares a hole between two O in silica, as at five of our six sites of Al there, where spin resonance finds it on one."]}}